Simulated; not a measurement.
{"formula": "CuAlTeO6", "space_group": "P4_2nm", "property": "surface energy and band edges", "of": {"face": "(1 0 1)", "terminations": ["O, with Al at 0.09 Å beneath it as cut", "O, with Cu at 0.11 Å, O at 0.21 Å, O at 1.36 Å and Te at 1.45 Å beneath it as cut"]}, "method": {"name": "r²SCAN on a slab, with HSE06 for the band edges that are marked so", "program": "dft", "known_error": "Magnets with a gap are untested, and on ten faces of other crystals ionisation energies were on average 0.8 eV too low in r²SCAN and 0.4 eV off in HSE06, and up to 1.7 and 1.1 too low."}, "notes": ["The slab was started in the crystal's magnetic order, and no other was tried at the face.", "The band edges are the crystal's own, and leave out the face's states in the gap, which either side may hold.", "The moments are sizes, for each element's outermost atoms, however deep those lie. Each is within a sphere whose radius is about 0.4 of its atom's shortest bond, so a change in that bond at the face changes the value by that alone.", "The cut breaks 9.0 Al–O (1.88 to 1.91 Å) and 9.0 Cu–O (1.96 to 1.97 Å) bonds per nm², for the two new faces together.", "The slab's two sides differ, so its energy and stress are their means, and any pair of numbers is in the order of the terminations.", "The slab's atoms weren't shaken in DFT, so any distortion that orders the orbitals at the face may have been missed. In our tests with a U on six faces whose ions have a choice of orbitals, shaking lowered two surface energies, by 12 and 23%.", "The slab is bare and stoichiometric. A learned potential (PET-OMat) chose its cut and starting positions, from which r²SCAN relaxed it, with its middle held. A reconstruction may have been missed.", "The values leave out spin–orbit coupling.", "The remaining notes are on the crystal's structure and ground state.", "r²SCAN can choose the wrong magnetic order, or give one to a crystal that really has none."], "caution": "The crystal's structure or ground state is in some doubt; see the notes after the results.", "structure": {"cell": {"a": 4.494, "c": 8.86}, "sites": [["Cu", "2a", 0, 0, 0], ["Al", "2a", 0, 0, 0.33], ["Te", "2a", 0, 0, 0.6658], ["O", "4c", 0.1901, 0.1901, 0.4972], ["O", "4c", 0.1957, 0.1957, 0.1713], ["O", "4c", 0.1988, 0.1988, 0.8285]], "relaxed_in": "r²SCAN", "starting_structure": "a calculated one from the Alexandria database", "slab": {"atoms": 180, "thickness_A": 20.0, "surface_cell": {"a": 8.99, "b": 9.93, "gamma": 90.0}}}, "values": {"mean_surface_energy_J_per_m2": 1.33, "ionisation_energy_eV": [7.31, 7.52], "electron_affinity_eV": [6.38, 6.59], "ionisation_energy_hse06_eV": [8.3, 8.35], "electron_affinity_hse06_eV": [6.1, 6.15], "empty_surface_states_below_conduction_bottom_eV": 0.46, "mean_tensile_surface_stress_averaged_over_directions_N_per_m": -0.8, "outer_atoms_move_out_from_slab_middle_A": [{"O": 0.04}, {"O": 0.01}], "moment_within_spheres_of_topmost_atoms_μB": [{"Cu": 1.04}, {"Cu": 0.86}], "their_moment_within_spheres_in_the_crystal_μB": [{"Cu": 1.05}, {"Cu": 1.05}]}, "ground_state": {"method": "r²SCAN", "program": "dft", "energy_above_hull_meV_per_atom": 21, "magnetic_order": "antiferromagnetic"}, "notes_on_the_results": {"notes": ["The remaining notes are on the crystal's structure and ground state.", "Without a U, the gap in r²SCAN of a compound with moments on an open d shell can be several times too narrow."]}, "run_times": {"this_property": ["The learned potential PET-OMat, first guess at the structure, which DFT may not use (36 atoms): 10 s on 4 vCPUs (AMD EPYC).", "The learned potential PET-OMat, screening and relaxations of candidate slabs, 5 runs: from 10 s (at most 96 atoms) to 7.0 min (at most 200 atoms, 8 faces) on 16 vCPUs, summing to 14 min.", "r²SCAN relaxation in a fixed cell, 8 runs (spin-polarised, cell with vacuum): from 2.0 min (72 atoms, 15 k-points, 6 steps) to 9.7 min (216 atoms, 6 k-points, 6 steps) on 16 vCPUs (AMD EPYC), summing to 36 min.", "r²SCAN single point, 16 runs (spin-polarised): from 49 s (36 atoms, 132 k-points) to 9.4 min (216 atoms, 12 k-points, cell with vacuum) on 16 vCPUs, summing to 50 min.", "r²SCAN single point with band energies, 6 runs (spin-polarised): from 11 s (36 atoms, 24 k-points, bands at 1 k-point) to 19 min (216 atoms, 12 k-points, bands at 17 k-points, cell with vacuum) on 16 vCPUs, summing to 47 min.", "HSE06 single point with band energies (36 atoms, 24 k-points, bands at 5 k-points, spin-polarised): 90 s on 16 vCPUs (AMD EPYC).", "HSE06 single point, 4 runs (spin-polarised, cell with vacuum): from 7.4 min (108 atoms, 4 k-points) to 18 min (144 atoms, 4 k-points) on 16 vCPUs (AMD EPYC), summing to 44 min.", "Together these used 51 vCPU-hours.", "These runs were for 4 cuts of its faces together."]}}